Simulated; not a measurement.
{"formula": "Sr3P2", "space_group": "Ia-3", "property": "lattice thermal conductivity", "of": {"temperature_K": 600}, "method": {"name": "the phonons' Boltzmann equation with three-phonon, four-phonon and isotope scattering, and wave-like tunnelling between branches, on forces from r²SCAN+rVV10", "program": "The DFT code, phono3py 4.13 and FourPhonon 1.3, with our own scripts for the force constants and the isotopes' scattering", "known_error": "In our test of r²SCAN near 300 K on 44 crystals that are bonded in three dimensions, it lay typically 13% above single crystals' measured values and 50% above polycrystals', and one in ten was off by a factor of 2. Our tests used an earlier version of our scripts."}, "notes": ["The conductivity is a mean over directions, for the perfect lattice as it is at 0 K, whether or not that survives to this temperature.", "The force constants were fitted to the forces in 36 randomly displaced supercells, with Born charges found by perturbation theory with r²SCAN.", "The strongest bonds set the cubic forces' share, which says little of a loosely held atom.", "The carriers' medians are weighted by the heat that each mode carries, and that of the free path needn't be the product of the other two. These medians follow whichever modes still carry the heat, so more scattering can raise them.", "Branches are counted from the lowest at each wavevector.", "The phonons' mesh has 125 wavevectors, and a listed mode's share of the heat is that of all its equivalent wavevectors together. The modes nearest Γ also stand for the longer waves that the mesh misses, so their shares, and those of the lowest frequencies, depend on the mesh.", "Tunnelling between branches is in the conductivity, and is left out of the shares of the heat and of the medians.", "An element's sites are numbered in the order in which the structure lists them.", "Wavevectors q are in the reciprocal axes of the conventional cell.", "The remaining notes are on the crystal's structure and ground state.", "The gap in r²SCAN+rVV10 is typically 20 to 30% too narrow, by our tests."], "caution": "The crystal's structure or ground state is in some doubt; see the notes after the results.", "structure": {"cell": {"a": 14.187}, "sites": [["Sr", "48e", 0.0967, 0.1392, 0.6321], ["P", "8a", 0, 0, 0], ["P", "24d", 0.287, 0, 0.25]], "relaxed_in": "r²SCAN+rVV10", "starting_structure": "a guess, made by putting other elements into another crystal's structure, and relaxing or resizing it with learned potentials"}, "values": {"conductivity_W_per_m_K": 1.6, "isotopically_pure_conductivity_W_per_m_K": 1.6, "conductivity_in_100_nm_grains_W_per_m_K": 1.1, "frequency_below_which_heat_is_carried_in_100_nm_grains_cm-1": {"50%": 38, "90%": 84}, "percent_of_heat_by_the_lowest_three_branches_in_100_nm_grains": 54, "lattice_thermal_diffusivity_mm2_per_s": 1.4, "isochoric_heat_capacity_MJ_per_m3_K": 1.15, "heat_carriers": {"median_free_path_nm": 40, "median_speed_km_per_s": 2.0, "median_lifetime_ps": 15, "percent_of_heat_capacity_that_carries_half_the_heat": 0.61}, "frequency_below_which_heat_is_carried_cm-1": {"50%": 28, "90%": 74}, "percent_of_heat_by_frequency_cm-1": {"0 to 20": 20, "20 to 30": 31, "30 to 40": 14, "40 to 50": 7, "50 to 60": 9, "60 to 70": 6, "70 to 80": 5, "80 to 90": 2, "90 to 100": 1, "over 100": 5}, "percent_of_heat_by_branch": {"1": 26, "2": 19, "3": 22, "4": 3, "5": 2, "6": 1, "7 to 120": 27}, "modes_that_carry_the_most_heat": [{"branch": 3, "at": "q = (1/5, 1/5, 0)", "equivalent_wavevectors": 12, "frequency_cm-1": 28, "speed_km_per_s": 4.1, "lifetime_ps": 24, "percent_of_heat": 15.5}, {"branch": 1, "at": "q = (1/5, 1/5, 0)", "equivalent_wavevectors": 12, "frequency_cm-1": 13, "speed_km_per_s": 2.0, "lifetime_ps": 80, "percent_of_heat": 12.3}, {"branch": 2, "at": "q = (1/5, 1/5, 0)", "equivalent_wavevectors": 12, "frequency_cm-1": 16, "speed_km_per_s": 2.4, "lifetime_ps": 37, "percent_of_heat": 8.1}, {"branch": 1, "at": "q = (2/5, 1/5, 1/5)", "equivalent_wavevectors": 24, "frequency_cm-1": 24, "speed_km_per_s": 2.2, "lifetime_ps": 22, "percent_of_heat": 5.9}, {"branch": 2, "at": "q = (2/5, 1/5, 1/5)", "equivalent_wavevectors": 24, "frequency_cm-1": 25, "speed_km_per_s": 2.0, "lifetime_ps": 18, "percent_of_heat": 4.1}, {"branch": 3, "at": "q = (2/5, 0, 0)", "equivalent_wavevectors": 6, "frequency_cm-1": 38, "speed_km_per_s": 4.0, "lifetime_ps": 14, "percent_of_heat": 3.5}, {"branch": 1, "at": "q = (2/5, 2/5, 0)", "equivalent_wavevectors": 12, "frequency_cm-1": 26, "speed_km_per_s": 1.9, "lifetime_ps": 24, "percent_of_heat": 2.3}, {"branch": 1, "at": "q = (2/5, 0, 0)", "equivalent_wavevectors": 6, "frequency_cm-1": 21, "speed_km_per_s": 2.2, "lifetime_ps": 21, "percent_of_heat": 1.6}], "heat_capacity_weighted_anharmonic_linewidth_percent_of_frequency": 3.0, "cubic_forces_at_classical_thermal_displacements_percent_of_harmonic": 27, "four_phonon_percent_of_heat_carrying_phonons_scattering": 6, "tunnelling_percent_of_conductivity": 18}, "ground_state": {"method": "r²SCAN+rVV10", "program": "dft", "energy_above_hull_meV_per_atom": 28, "magnetic_order": "none"}, "notes_on_the_results": {"notes": ["The isotopes' scattering is by Tamura's formula, with each atom's density of modes from our own sum over 8,333 wavevectors, in place of phono3py's widths. The Boltzmann equation's time includes two further solutions that were made as checks.", "The conductivity may not be converged, since in the relaxation-time approximation it changes by 11% between a coarser mesh of phonons and this one.", "The conductivity would be 5% higher without four-phonon scattering, and unchanged in the relaxation-time approximation.", "Our own correction for the longest sound waves, which phono3py's mesh samples poorly, gives 15% of the conductivity.", "The grains' walls are taken to scatter every phonon. The conductivity in grains includes 0.28 W/(m K) of tunnelling, which was calculated again with the walls' scattering added to the modes' widths.", "Tunnelling isn't calculated again for the mean values without four-phonon scattering and with one isotope of each element, but is held at 0.28 W/(m K).", "By the fitted force constants, the lowest optical mode at Γ is 56 cm⁻¹, with 75% of its kinetic energy on Sr and 25% on P (16% on P1); and the lowest mode of the waves that double the cell, at N, is 33 cm⁻¹, moving the atoms mostly across the wavevector, with 81% of its kinetic energy on Sr and 19% on P (14% on P2). Under 40 cm⁻¹ the fit can be off by tens of cm⁻¹, and can hide a weak instability. A mode can be low because its atoms are heavy, so these shares needn't show which atom is held most loosely.", "A separate calculation of its harmonic spectrum, by frozen waves, found no imaginary mode at its own wavevectors.", "The remaining notes are on the crystal's structure and ground state.", "The crystal lies 28 meV per atom above another structure of this formula, one from the Materials Project in space group I-42d."]}, "run_times": {"this_property": ["Drawing of randomly displaced supercells: 2 s on 4 vCPUs (AMD EPYC).", "r²SCAN+rVV10 single point, 40 runs: from 22 s (120 atoms, 2 k-points) to 3.0 min (200 atoms, 4 k-points) on 16 vCPUs, summing to 47 min.", "r²SCAN DFPT permittivity and Born charges with their ground state (40 atoms, 3×3×3 k-mesh, further k-points of its own for the field's response): 80 s on 16 vCPUs (Intel Xeon).", "phono3py and FourPhonon, phonon Boltzmann transport with three-phonon scattering and randomly sampled four-phonon processes, after a fit of force constants to given forces (40 atoms, 125 three-phonon q-points): 5.3 min on 16 vCPUs (Intel Xeon).", "Together these used 14 vCPU-hours."]}}